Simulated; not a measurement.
{"formula": "Ni5GeAs2", "space_group": "Immm", "property": "band gap", "method": {"name": "HSE06, without phonons or spin–orbit coupling", "program": "dft", "known_error": "In our tests HSE06 closed several narrow gaps, of up to 0.3 eV, and an optical one of 0.75 eV. A zero can also be false where the real crystal has a lower symmetry."}, "structure": {"cell": {"a": 3.6, "b": 4.998, "c": 11.218}, "sites": [["Ni", "2a", 0, 0, 0], ["Ni", "8l", 0, 0.2502, 0.3841], ["Ge", "2d", 0.5, 0, 0.5], ["As", "4i", 0, 0, 0.2093]], "relaxed_in": "r²SCAN", "starting_structure": "a calculated one from the Alexandria database"}, "values": {"band_gap_eV": 0.0}, "ground_state": {"method": "r²SCAN", "program": "dft", "energy_above_hull_meV_per_atom": 58, "band_gap_eV": 0.0, "magnetic_order": "none"}, "run_times": {"this_property": ["HSE06 single point with band energies (8 atoms, 144 k-points, bands at 10 k-points): 22 s on 16 vCPUs (AMD EPYC)."]}}